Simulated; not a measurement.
{"formula": "Sr4LaSe5", "space_group": "I4/mmm", "property": "optical response and colour of a metal", "method": {"name": "r²SCAN+rVV10", "program": "dft", "known_error": "In our tests on 21 metals, its reflectance near 633 nm missed the measured one by 4 percentage points in the median, but by 19 to 28 in copper, TiN and AuAl₂, and in an earlier test by 38 in VN."}, "notes": ["The spectrum is that of independent particles, without local fields or spin–orbit coupling. The free electrons' damping isn't calculated, but taken as 0.1 eV. The transitions between bands are smeared by 0.1 eV, and their lifetimes, which would smooth peaks and dips, are left out.", "A reflectance is a flat surface's at normal incidence, and the colour is that of its mirror reflection in daylight. They and ε are means over polarisations. The film is free-standing and has that mean ε, and the sunlight is AM1.5G. The sphere is far smaller than the wavelength, and a value for a range is a mean over photon energy.", "r²SCAN+rVV10 misplaces the f levels of La, so the transitions from or to them are unreliable.", "The lowest plasmon is taken as the first energy at which ε₁ rises through zero with an ε₂ under 2, or under 5 if that zero is sharp. The strongest peak of energy loss can lie far higher."], "structure": {"cell": {"a": 4.376, "c": 31.07}, "sites": [["Sr", "4e", 0, 0, 0.1998], ["Sr", "4e", 0, 0, 0.4003], ["La", "2a", 0, 0, 0], ["Se", "2b", 0, 0, 0.5], ["Se", "4e", 0, 0, 0.0987], ["Se", "4e", 0, 0, 0.3002]], "relaxed_in": "r²SCAN+rVV10", "starting_structure": "a calculated one, made by putting other elements into a structure from the Materials Project or the Crystallography Open Database and relaxing it with the learned potential PET-OMat"}, "values": {"unscreened_plasma_energy_of_free_electrons_eV": 2.22, "least_unscreened_plasma_energy_over_polarisations_eV": 0.69, "polarisation_of_plasmon_and_onset": "across c", "lowest_plasmon_eV": 1.1, "interband_onset_eV": 1.39, "width_of_clear_window_above_plasmon_eV": 0.29, "reflectance_percent": {"450 nm": 15, "550 nm": 12, "633 nm": 9, "650 nm": 8}, "permittivity_at_633_nm": {"ε1": 3.2, "ε2": 0.6}, "interband_ε2": {"0.5 eV": 0.16, "0.75 eV": 11, "1 eV": 2.2, "1.25 eV": 0.91, "1.5 eV": 1.8, "2 eV": 0.46, "3 eV": 0.17, "5 eV": 6.2}, "colour_CIELAB": {"L*": 41, "a*": -3, "b*": -9, "C*": 9}, "sunlight_absorbed_by_an_opaque_piece_percent": 78, "daylight_through_a_10_nm_film_percent": 92, "width_of_hyperbolic_range_eV": 0.38, "absorption_of_a_small_sphere_in_water_um2_per_um3": {"400 to 700 nm": 2.0, "700 to 1350 nm": 9.9}, "mean_interband_ε2_from_800_to_2500_nm": 3.2}, "ground_state": {"method": "r²SCAN+rVV10", "program": "dft", "energy_above_hull_meV_per_atom": 22, "magnetic_order": "none"}, "notes_on_the_results": {"notes": ["The free electrons' plasma energy is 2.22 eV (2.7 across c and 0.7 along c). The plasmon is given for light polarised across c, where the crystal conducts best. With the transitions between bands, the lowest plasmon lies at 1.10 eV, where that polarisation's ε₁ rises through zero and ε₂, with the free electrons' part, is 0.63. By axis, the lowest plasmons are: 1.10 eV across c and none under 8 eV (a zero at 0.17 eV is too damped) along c.", "Up to 8 eV, the mean ε₂ of the transitions between bands has local peaks of 11 at 0.8 eV, 1.9 at 1.6 eV and 7.3 at 6.3 eV. For light polarised across c, the ε₂ of the transitions between bands first reaches 1 at 1.39 eV. It stays under 1 from the plasmon up to 1.39 eV, which is a clear window of 0.29 eV.", "Between 0.5 and 5 eV, a small sphere of it in water absorbs with its most prominent peak at 0.89 eV, where its cross-section for each volume is 57 μm² per μm³ and ε is −3.3 + 1.1i for the polarisation that absorbs most. The sphere's plasmon needs ε₁ near −3.5 and a small ε₂.", "From 0.3 eV, the lowest energy that is looked at, to 0.68 eV the crystal is hyperbolic: ε₁ is negative for one polarisation and positive for another, and in both larger in size than ε₂. The loss matters least at 0.59 eV, where ε is −15 + 3.4i across c and 26 + 6.0i along c. Its upper end is set by the positive ε₁, and just beyond it ε is 24 + 26i along c."]}, "run_times": {"this_property": ["r²SCAN+rVV10 single point with independent-particle optics (10 atoms, 200 k-points, 180 bands, k·p interpolation between the k-points): 1.7 min on 4 vCPUs (AMD EPYC)."]}}